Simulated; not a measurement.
{"formula": "La2Pd5Zn", "space_group": "I4mm", "property": "Bader charges", "method": {"name": "r²SCAN, with Bader's analysis of the density", "program": "our DFT code", "known_error": "In our tests on over 100 crystals, our DFT code's and VASP's mean charges of an element differed by 0.01 e in the median, and by about 0.3 e at most, in perchlorates, where our DFT code's match a calculation with all the electrons."}, "notes": ["Sites are numbered by element in the order of the structure's list, and are given only where an element's atoms differ by 0.05 e or more.", "A Bader charge is not an oxidation state: in a salt it's usually smaller, and in an alloy it also counts how the atoms share the space.", "Our own script averages the atoms' charges, and gives any maximum of the density on a bond between two like atoms of a non-metal or metalloid to those atoms.", "Electrons between the atoms, as in an electride, count as an atom's unless the density has a maximum there."], "structure": {"cell": {"a": 6.228, "c": 8.319}, "sites": [["La", "4b", 0, 0.5, 0], ["Pd", "2a", 0, 0, 0.0109], ["Pd", "8c", 0.2217, 0.2217, 0.2562], ["Zn", "2a", 0, 0, 0.706]], "relaxed_in": "r²SCAN", "starting_structure": "a calculated one from the Alexandria database"}, "values": {"mean_charges_e": {"La": 1.55, "Pd": -0.66, "Zn": 0.19}, "charges_of_unlike_sites_e": {"Pd1": -0.54, "Pd2": -0.69}, "mean_basin_volumes_Å3": {"La": 20.4, "Pd": 21.0, "Zn": 15.7}}, "ground_state": {"method": "r²SCAN", "program": "our DFT code", "energy_above_hull_meV_per_atom": 100, "magnetic_order": "none"}, "run_times": {"this_property": ["Our DFT code, r²SCAN single point with Bader charges (8 atoms, 8×8×8 k-mesh): 46 s on 4 vCPUs (Intel Xeon)."]}}